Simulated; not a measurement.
{"formula": "Rb3Na2CuP2", "space_group": "P6_3/mmc", "property": "band gap", "method": {"name": "HSE06, without phonons or spin–orbit coupling, but for the values that name the coupling", "program": "dft", "known_error": "In our tests on 80 compounds of Cu or Ag, HSE06 missed the measured gap by 0.35 eV on average, and was usually too narrow."}, "values": {"band_gap_eV": 1.07, "gap_type": "direct", "valence_top_at": "Γ", "conduction_bottom_at": "Γ", "least_direct_gap_eV": 1.07, "band_gap_with_spin_orbit_eV": 1.04}, "structure": {"cell": {"a": 5.338, "c": 18.992}, "sites": [["Rb", "2c", "1/3", "2/3", 0.25], ["Rb", "4f", "1/3", "2/3", 0.0504], ["Na", "4e", 0, 0, 0.1501], ["Cu", "2d", "1/3", "2/3", 0.75], ["P", "4f", "1/3", "2/3", 0.6339]], "relaxed_in": "r²SCAN+rVV10", "starting_structure": "a calculated one, made by putting other elements into a structure from the Materials Project or the Crystallography Open Database and relaxing it with the learned potential PET-OMat"}, "ground_state": {"method": "r²SCAN+rVV10", "program": "dft", "energy_above_hull_meV_per_atom": 18, "band_gap_eV": 0.68, "magnetic_order": "none"}, "notes_on_the_results": {"notes": ["The gap with spin–orbit coupling is HSE06's, less the 0.03 eV that the coupling takes from the gap in r²SCAN on this structure."]}, "run_times": {"this_property": ["HSE06 single point with band energies (16 atoms, 50 k-points, bands at 4 k-points): 89 s on 16 vCPUs (Intel Xeon).", "r²SCAN single point, 2 runs (16 atoms): 13 s (50 k-points) and 16 s (98 k-points) on 4 vCPUs (Intel Xeon).", "r²SCAN single point with band energies (16 atoms, 72 k-points, bands at 46 k-points): 11 s on 16 vCPUs (Intel Xeon).", "r²SCAN single point with band energies (16 atoms, 72 k-points, bands at 3 k-points): 22 s on 4 vCPUs (Intel Xeon).", "r²SCAN+SOC single point with band energies (16 atoms, 50 k-points, with a search for the band edges over many further k-points): 16 s on 16 vCPUs (Intel Xeon).", "Together these used 34 vCPU-minutes.", "Of these, the runs added for a study of the band edges with spin–orbit coupling (methods run: r²SCAN, r²SCAN+SOC) used 11 vCPU-minutes.", "A calculation may also rest on runs that weren't added for it."]}}